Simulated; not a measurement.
{"film": "amorphous Ga–Zn oxide (Ga:Zn = 1:5)", "defect": "two H in an oxygen vacancy", "method": "Plane-wave PAW DFT in VASP 6.6.1, with the potentials In_d, Ga_d_GW, Zn, O and H, at 450 eV, in a periodic amorphous cell of about 72 metal atoms, made self-consistent at the one k-point (¼, ¼, ¼). Each run begins with a rough one in PBEsol, which in a charged cell gives a BRMIX warning, as it starts from neutral atoms. Every run is a single point at a structure that r²SCAN relaxed in our DFT code, in a cell that a learned potential had quenched. A defect's structure is a minimum from a search about one site. It needn't be the lowest there, nor its charge the stable one. The cell has one defect for about 100 O, and a uniform background cancels any charge. Its O are matched to the perfect film's by the least movement, which also names any vacant site, and a distance from the defect is from the nearest of that site and its H. r²SCAN and LAK are meta-GGAs, and HSE06 is a screened hybrid. A quadrupole coupling, as NMR sees it, is C_Q = eQV_zz/h, where V_zz is the largest principal value in size of the electric field gradient at the nucleus, with the atoms at rest and no spin. η is that tensor's asymmetry, from 0 to 1, and near 1 the sign of C_Q means little. Q is 2.85783 for ²H, −25.58 for ¹⁷O, 772 for ¹¹⁵In, 107 for ⁷¹Ga and 122 for ⁶⁷Zn, in mb (Pyykkö, Mol. Phys. 116, 1328, 2018), the last good to 8%. The cores are frozen, so their polarisation is left out. The atoms described are any H, any hydroxyl's O, the nearest metal to any H on metal and, where electrons are trapped, the nearby metal or pair of metals whose spheres gain most s electrons in r²SCAN. Beside an H, those must also match the metals that hold the electrons in our DFT code. If that leaves no O or no metal, the most changed one is added, which is that within 4 Å whose 1s level the defect moves most, up or down. In, Ga and Zn count as bonded to O within 2.65, 2.35 and 2.5 Å, and to H within 2.45, 2.2 and 2.25, and H to O within 1.3.", "film's_making": "The film is modelled by 7 cubic, periodic and stoichiometric cells of 150 atoms, with no surface and no hydrogen of their own. A learned potential cooled each from a melt, at 30 K/ps from 1,900 to 700 K, at no pressure. Most compositions were cooled more slowly, but those like this one then tend to crystallise. 1 more of this film's cells was dropped for beginning to crystallise. r²SCAN relaxed the cells to zero pressure, though a cube keeps a shear stress of about 1 GPa, and aged them: it put a vacancy (neutral, and +2) or a proton at each O, or a hydride beside each metal atom, relaxed, undid that and relaxed again, and kept any form that was over 0.04 eV lower with no O–O or metal–metal bond. A wider search can still find lower ones. A sputtered or ALD film isn't made so, and its structure may differ.", "known_errors": "Against PySCF's r²SCAN with all electrons in 11 small molecules, the gradients at In, Ga and Zn were on average 10 to 12% too small with the usual potentials, and 2 to 4% with semicore ones, which free the next s and p shells. With either they were about 4% too small at O, and 3% too large at H. In four cells of amorphous InGaZnO₄, semicore potentials raised In's by 10%, Ga's by 9% and Zn's by 4%. No value here is corrected for that. In five defects' cells with the usual potentials, a cutoff of 600 eV or four k-points moved an element's in r²SCAN by under 1% on average. No larger cell was tried, and no second code has repeated a film.", "lab_check": "Against seven measured couplings of Zn, Ga and O in crystalline oxides and hydroxides, r²SCAN's median miss was 20%, which misses our bar of 15%, LAK's 20% and HSE06's 18%. r²SCAN's were 20 to 26% too small at three Ga, 43% at the one Zn, and up to 17% too large at three O. With semicore potentials, which we tried afterwards, its median miss was 18%. We found none at In or H, or in a film.", "series": "Quadrupole couplings: pairs of H in oxygen vacancies in amorphous Ga–Zn oxide (Ga:Zn = 1:5)", "cell": {"name": "cell 6, site 100, from a later search", "atoms_with_no_defect": "Ga12 Zn60 O78", "side_Å": 12.24, "film's_density_g/cm³": 5.27}, "charge": "0", "hydrogen_is": "two H on metals", "metals_about_the_vacant_site_in_the_perfect_film": "GaZn3", "atoms_within_4_Å_of_the_defect_or_described_below,_by_their_numbers_in_this_cell,_xyz_in_Å": "the vacant site: 0.24 -0.13 -0.22; H 149: 0.00 0.00 0.00; H 150: 2.00 0.81 -1.50; Ga 3: -1.46 -0.56 -0.51; Zn 51: 2.24 -0.51 -2.55; Zn 55: 2.85 0.83 -0.02; Zn 22: 0.05 1.30 1.12; Zn 30: 1.90 -2.26 -0.17; O 130: 1.88 1.32 1.60; O 139: -1.36 -1.71 -1.90; O 85: -2.55 0.87 -0.80; O 148: -2.35 -1.33 0.89; O 116: 4.21 -0.28 -2.99; O 98: 4.54 1.77 -0.54; O 145: 3.30 -1.01 0.34; O 140: 0.70 -0.37 -3.86; O 84: 0.06 2.54 -2.89; O 133: 0.21 -3.16 0.39; O 120: -0.35 3.10 0.36; Zn 56: 1.65 3.67 -2.86; Zn 38: 3.65 1.24 -4.21; O 121: -1.18 1.43 2.64; O 81: 2.17 -2.36 -2.09; Ga 9: 0.35 1.41 -4.26; Zn 61: 4.15 3.37 -1.64; O 83: 3.52 3.08 -3.46; O 86: 2.41 4.18 -1.11; Zn 43: -2.27 -0.33 2.61; Zn 25: -1.62 -3.10 0.99; Zn 20: 5.62 0.48 -1.86; Zn 40: -1.18 3.13 -1.46; O 104: 1.96 1.51 -5.18; Zn 63: -1.08 -1.05 -3.68; Ga 6: 2.11 0.42 3.17", "nuclei": [{"nucleus": "²H of atom 149", "is": "an H on metal", "neighbours_(and_how_many_O_each_metal_has)": "Ga at 1.65 Å (3 O), Zn at 1.71 Å (3 O); nearest O at 2.80 and 2.81 Å", "C_Q_MHz": {"r²SCAN": 0.064, "LAK": 0.067, "HSE06": 0.066}, "η": {"r²SCAN": 0.51, "LAK": 0.5, "HSE06": 0.51}}, {"nucleus": "²H of atom 150", "is": "an H on metal", "neighbours_(and_how_many_O_each_metal_has)": "Zn at 1.70 Å (3 O), Zn at 1.71 Å (3 O); nearest O at 2.88 and 2.88 Å", "C_Q_MHz": {"r²SCAN": 0.051, "LAK": 0.053, "HSE06": 0.053}, "η": {"r²SCAN": 0.51, "LAK": 0.5, "HSE06": 0.51}}, {"nucleus": "¹⁷O of atom 81", "is": "the most changed O within 4 Å", "neighbours_(and_how_many_O_each_metal_has)": "Zn at 1.90 Å (4 O), Zn at 1.91 Å (3 O), Zn at 1.94 Å (4 O), Zn at 2.07 Å (4 O)", "from_the_defect_Å": 3.23, "in_the_perfect_film": "Zn at 1.85 Å (4 O), Zn at 2.01 Å (4 O), Zn at 2.04 Å (4 O), Zn at 2.07 Å (4 O)", "moved_from_there_Å": 0.7, "in_the_perfect_film_in_r²SCAN": {"C_Q_MHz": 2.4, "η": 0.79}, "C_Q_MHz": {"r²SCAN": -1.32, "LAK": -1.22, "HSE06": -1.38}, "η": {"r²SCAN": 0.52, "LAK": 0.56, "HSE06": 0.48}}, {"nucleus": "⁷¹Ga of atom 3", "is": "the nearest metal to an H on metal", "neighbours": "O at 1.81, 1.82 and 1.83 Å; H at 1.65 Å; nearest metal Zn at 2.89 Å", "from_the_defect_Å": 1.65, "in_the_perfect_film": "O at 1.81, 1.82, 1.84 and 1.85 Å; nearest metal Zn at 2.85 Å", "moved_from_there_Å": 0.12, "in_the_perfect_film_in_r²SCAN": {"C_Q_MHz": 6.6, "η": 0.47}, "C_Q_MHz": {"r²SCAN": -8.2, "LAK": -8.2, "HSE06": -8.8}, "η": {"r²SCAN": 0.79, "LAK": 0.77, "HSE06": 0.82}}, {"nucleus": "⁶⁷Zn of atom 51", "is": "the nearest metal to an H on metal", "neighbours": "O at 1.91, 2.02 and 2.03 Å; H at 1.70 Å; nearest metal Zn at 2.79 Å", "from_the_defect_Å": 1.7, "in_the_perfect_film": "O at 1.89, 1.96, 2.04 and 2.11 Å; nearest metal Zn at 2.75 Å", "moved_from_there_Å": 1.1, "in_the_perfect_film_in_r²SCAN": {"C_Q_MHz": 41.9, "η": 0.59}, "C_Q_MHz": {"r²SCAN": 18.3, "LAK": 18.6, "HSE06": 18.4}, "η": {"r²SCAN": 0.68, "LAK": 0.68, "HSE06": 0.71}}], "other_atoms_within_4_Å": {"columns": "the atom (and its neighbours), its distance from the defect in Å, C_Q in MHz in the perfect film in r²SCAN, the same here in r²SCAN, LAK and HSE06, and η here in r²SCAN", "rows": ["Zn 55 (3 O and 1 H, was 4 O) 1.71 10.4 10.1 10.0 10.3 0.53", "Zn 22 (3 O and 1 H, was 4 O) 1.71 15.1 -13.8 -13.8 -14.3 0.17", "Zn 30 (4 O, was 5 O) 2.70 -24.9 28.4 29.0 28.8 0.18", "O 130 (GaZn2) 2.80 4.63 4.47 4.22 4.62 0.80", "O 139 (GaZn2) 2.81 4.20 4.94 4.62 5.15 0.52", "O 85 (GaZn2, was GaZn3) 2.82 1.47 2.17 2.01 2.29 0.71", "O 148 (GaZn2, was GaZn3) 2.85 3.31 2.89 2.68 3.05 0.30", "O 116 (Zn4) 2.88 2.57 -2.94 -2.89 -3.01 0.88", "O 98 (GaZn3) 2.88 2.05 -1.59 -1.51 -1.68 0.41", "O 145 (Zn4) 2.90 1.40 2.89 2.74 3.01 0.78", "O 140 (GaZn3, was GaZn2) 2.94 3.40 2.31 2.17 2.42 0.97", "O 84 (GaZn2) 2.94 5.28 5.47 5.12 5.64 0.71", "O 133 (GaZn2) 3.10 3.38 3.57 3.35 3.73 0.51", "O 120 (Zn4) 3.14 1.75 1.49 1.45 1.48 0.31", "Zn 56 (4 O) 3.19 -16.0 16.3 16.5 16.6 0.84", "Zn 38 (4 O, was 5 O) 3.20 -16.2 -17.1 -17.4 -17.7 0.22", "O 121 (GaZn3) 3.23 3.11 3.49 3.36 3.58 0.23", "Ga 9 (4 O) 3.27 -15.1 -17.5 -17.6 -18.4 0.38", "Zn 61 (4 O) 3.34 -11.3 14.1 14.4 14.3 0.54", "O 83 (Zn4) 3.36 1.81 -1.71 1.61 -1.79 0.95", "O 86 (Zn4) 3.42 -1.82 -1.43 -1.27 -1.52 0.87", "Zn 43 (4 O) 3.47 18.3 17.8 18.2 18.1 0.63", "Zn 25 (4 O) 3.64 24.9 33.2 33.9 33.6 0.13", "Zn 20 (4 O) 3.65 -11.0 16.8 17.2 17.5 0.95", "Zn 40 (4 O, was 5 O) 3.65 -11.5 12.8 13.1 13.1 0.89", "O 104 (GaZn3) 3.74 -1.95 2.40 2.25 2.50 0.83", "Zn 63 (4 O) 3.82 20.8 24.8 25.2 25.2 0.27", "Ga 6 (4 O) 3.84 17.2 16.7 16.6 17.4 0.20"]}, "run_times": ["r²SCAN ground state, with core levels and field gradients, in VASP, 2 runs (150 to 151 atoms): 452 to 636 s each on 16 vCPUs (AMD EPYC).", "LAK ground state, with core levels and field gradients, in VASP (151 atoms): 404 s on 16 vCPUs (AMD EPYC).", "HSE06 ground state, with core levels and field gradients, in VASP (151 atoms): 2,545 s on 16 vCPUs (AMD EPYC)."]}